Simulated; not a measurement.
{"formula": "Ca4InO5", "space_group": "I4/m", "property": "lattice thermal conductivity", "of": {"temperature_K": 300}, "method": {"name": "harmonic phonons by finite displacements in r²SCAN", "program": "Our DFT code for the forces and phonopy 4.13 for the interpolation, with our own scripts for the force constants and sums", "known_error": "In our tests of r²SCAN, 11 of 136 crystals with a measured structure had an imaginary mode, and in 7 crystals whose lowest mode was at 20i to 73i cm⁻¹, VASP's lay within 9 cm⁻¹ of it."}, "notes": ["The electrons are smeared by 0.15 eV, which weakens any anomaly that comes from the Fermi surface.", "In a metal an imaginary mode can depend on the functional: in our test on a compound without moments, one of about 70i cm⁻¹ in r²SCAN was a real 75 in PBEsol.", "The k-points can move a metal's low modes far: in our tests a denser mesh raised one by half in one metal, and made a large imaginary one real in another.", "Wavevectors q are in the reciprocal axes of the conventional cell."], "caution": "Some of these results are doubtful; see the notes after them.", "structure": {"cell": {"a": 7.665, "c": 4.774}, "sites": [["Ca", "8h", 0.1988, 0.3969, 0], ["In", "2a", 0, 0, 0], ["O", "2b", 0, 0, 0.5], ["O", "8h", 0.1049, 0.6908, 0]], "relaxed_in": "r²SCAN", "starting_structure": "a calculated one from the Alexandria database"}, "values": {"conductivity_W_per_m_K": null}, "ground_state": {"method": "r²SCAN", "program": "our DFT code", "energy_above_hull_meV_per_atom": 124, "magnetic_order": "none"}, "notes_on_the_results": {"notes": ["No conductivity was calculated, since the Boltzmann equation needs every phonon to be real.", "The imaginary modes weren't calculated again with more k-points, although too few can make one where the bands are steep.", "There are imaginary modes at 1 of the 4 wavevectors that were calculated. The lowest calculated mode is 417i cm⁻¹ at q = (1/2, 0, 1/2). It has 97% of its kinetic energy on O. O moves furthest. So the crystal, as calculated, would distort at 0 K."]}, "run_times": {"this_property": ["Our DFT code, r²SCAN single point, 46 runs: from 14 s (10 atoms, 504 k-points) to 61 s (20 atoms, 252 k-points) on 16 vCPUs (AMD EPYC), summing to 23 min.", "phonopy, phonon spectrum and thermal properties from given force constants (10 atoms): 2 s on 4 vCPUs (AMD EPYC).", "phonopy, phonon density of states from given force constants (10 atoms): 3 s on 4 vCPUs (AMD EPYC).", "Together these used 6.0 vCPU-hours."]}}